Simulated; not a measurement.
{"formula": "ZrNb3Ga2C2", "space_group": "P3m1", "property": "plasma frequency and Fermi velocity", "method": {"name": "r²SCAN", "program": "The DFT code and BoltzTraP2 26.3.1", "known_error": "In our tests on 28 metals, its plasma frequencies missed the measured ones by 13% in the median and were mostly too high, most of all in the magnets Fe and FeSn, at 1.7 and 2.6 times the measured."}, "notes": ["BoltzTraP2 interpolated the bands from 181 irreducible k-points. The sums over the Fermi surface are at 300 K, without spin–orbit coupling. The plasma frequency is Drude's, unscreened. All electrons are taken to have one mean free path λ, which isn't calculated. Correlations that make electrons heavier are left out."], "values": {"plasma_frequency_eV": 3.51, "rms_fermi_velocity_1e5_m_per_s": 4.38, "resistivity_times_mean_free_path_1e-16_ohm_m2": 18.8, "lowest_plasma_frequency_eV": 2.77, "highest_plasma_frequency_eV": 3.82, "resistivity_times_mean_free_path_along_best_axis_1e-16_ohm_m2": 16.4, "resistivity_times_mean_free_path_along_worst_axis_1e-16_ohm_m2": 26.6}, "structure": {"cell": {"a": 3.178, "c": 13.716}, "sites": [["Zr", "1a", 0, 0, 0], ["Nb", "1a", 0, 0, 0.3253], ["Nb", "1b", "1/3", "2/3", 0.5009], ["Nb", "1b", "1/3", "2/3", 0.8147], ["Ga", "1a", 0, 0, 0.6574], ["Ga", "1b", "1/3", "2/3", 0.1676], ["C", "1c", "2/3", "1/3", 0.4127], ["C", "1c", "2/3", "1/3", 0.9027]], "relaxed_in": "r²SCAN", "starting_structure": "a calculated one from the Open Quantum Materials Database"}, "ground_state": {"method": "r²SCAN", "program": "dft", "energy_above_hull_meV_per_atom": 26, "magnetic_order": "none"}, "notes_on_the_results": {"notes": ["The plasma frequency is 3.82 eV in the ab plane and 2.77 along c, with a root mean square of 3.51. On their own k-mesh, these sums have 0.37 states per eV and atom at the Fermi level.", "The resistivity times λ is 16.4 × 10⁻¹⁶ Ω m² in the ab plane and 26.6 along c, with a harmonic mean of 18.8."]}, "run_times": {"this_property": ["r²SCAN single point with band energies, 2 runs (8 atoms, 432 k-points): 26 s (bands at 100 k-points) and 29 s (bands at 181 k-points) on 4 vCPUs (AMD EPYC).", "r²SCAN single point with band energies (8 atoms, 432 k-points, bands at 320 k-points): 27 s on 16 vCPUs (Intel Xeon).", "BoltzTraP2, band interpolation and Boltzmann transport, 2 runs (8 atoms, 6 bands): 5 s (100 irreducible k-points) and 5 s (181 irreducible k-points) on 4 vCPUs (AMD EPYC).", "Together these used 12 vCPU-minutes."]}}